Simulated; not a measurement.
{"formula": "C12H12IN3O", "space_group": "P-1", "property": "band gap", "method": {"name": "HSE06, without phonons or spin–orbit coupling, but for the values that name the coupling", "program": "dft", "known_error": ""}, "notes": ["HSE06's band edges were sought on its k-mesh, at points where the ground state's bands lie at or near their edges, and where its own levels pointed to a narrower gap. So a place that symmetry doesn't fix is usually taken from those bands, and is only rough.", "The change that spin–orbit coupling makes to the gap is from HSE06 made self-consistent with it.", "Coordinates of k are in the reciprocal axes of the conventional cell."], "structure": {"cell": {"a": 4.066, "b": 10.539, "c": 14.598, "alpha": 72.59, "beta": 84.73, "gamma": 78.58}, "sites": [["C", "2i", 0.0026, 0.1389, 0.0832], ["C", "2i", 0.0426, 0.2413, 0.1251], ["C", "2i", 0.2235, 0.3247, 0.059], ["C", "2i", 0.2812, 0.8399, 0.3528], ["C", "2i", 0.2921, 0.8973, 0.4262], ["C", "2i", 0.3414, 0.303, 0.4872], ["C", "2i", 0.3527, 0.3601, 0.561], ["C", "2i", 0.4448, 0.6469, 0.2793], ["C", "2i", 0.4584, 0.3293, 0.8971], ["C", "2i", 0.4596, 0.2636, 0.819], ["C", "2i", 0.4592, 0.7102, 0.3582], ["C", "2i", 0.4827, 0.8264, 0.5062], ["H", "2i", 0.1279, 0.8958, 0.2914], ["H", "2i", 0.1493, 0.9974, 0.4211], ["H", "2i", 0.1927, 0.0244, 0.9175], ["H", "2i", 0.1914, 0.3585, 0.425], ["H", "2i", 0.1927, 0.6257, 0.2775], ["H", "2i", 0.2156, 0.4613, 0.5558], ["H", "2i", 0.2127, 0.2379, 0.8181], ["H", "2i", 0.3108, 0.4147, 0.0597], ["H", "2i", 0.3246, 0.9584, 0.8232], ["H", "2i", 0.3645, 0.833, 0.1613], ["H", "2i", 0.3868, 0.4511, 0.7059], ["H", "2i", 0.5027, 0.1269, 0.4378], ["O", "2i", 0.4076, 0.5748, 0.1098], ["N", "2i", 0.1461, 0.9701, 0.8744], ["N", "2i", 0.1495, 0.159, 0.9963], ["N", "2i", 0.2865, 0.2732, 0.9824], ["I", "2i", 0.144, 0.7455, 0.7414]], "relaxed_in": "r²SCAN+rVV10", "starting_structure": "a measured one from the Crystallography Open Database"}, "values": {"band_gap_eV": 3.69, "gap_type": "indirect", "valence_top_at": "zone-boundary point k = (0.5, 0.5, 0.5)", "conduction_bottom_at": "near k = (−0.09, 0.38, 0.01)", "least_direct_gap_eV": 3.97, "least_direct_gap_at": "zone-boundary point k = (0.5, 0.5, 0.5)", "band_gap_with_spin_orbit_eV": 3.69, "least_direct_gap_with_spin_orbit_eV": 3.94}, "ground_state": {"method": "r²SCAN+rVV10", "program": "dft", "energy_above_hull_meV_per_atom": 248, "band_gap_eV": 2.82, "band_gap_with_spin_orbit_eV": 2.82, "magnetic_order": "none"}, "run_times": {"this_property": ["HSE06 single point with band energies (58 atoms, 24 k-points, bands at 6 k-points): 54 s on 32 vCPUs (Intel Xeon).", "HSE06 single point with band energies (58 atoms, 8 k-points, bands at 2 k-points): 30 s on 16 vCPUs (AMD EPYC).", "HSE06+SOC single point with band energies (58 atoms, 8 k-points, bands at 2 k-points): 2.8 min on 32 vCPUs (Intel Xeon).", "Together these used 2.1 vCPU-hours."]}}